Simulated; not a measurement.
{"formula": "Ca3SiO5", "space_group": "R3m", "property": "point defect", "of": {"defect": "La on Ca's site", "site": ["Ca", "9b", 0.1663, 0.8337, 0.7769]}, "method": {"name": "HSE06 supercell at one k-point, with the atoms held where r²SCAN left them after a search in PBEsol, and corrected for its size", "program": "VASP 6.6.1, with our DFT code for the band gap and the permittivities, and pydefect 0.10.1 for the correction", "known_error": "Twenty donors' levels were 0.13 eV from measured ones on average, but the eight deeper than 0.1 eV were 0.3 off and the worst 1.2."}, "notes": ["Where La has a partly filled d or f shell, its levels are less sure, since its structures and spins are r²SCAN's, and a hybrid too can misplace such a shell.", "Only the nearest neighbours are listed, so longer bonds may be left out.", "The remaining notes are on the crystal's structure and ground state.", "The gap in r²SCAN is typically 20 to 30% too narrow, by our tests."], "caution": "Some of these results are doubtful; see the notes after them.", "values": {"host_band_gap_eV": 4.82, "stable_charges": null, "transition_levels": [{"charges": "+1/0", "above_valence_band_eV": null, "below_conduction_band_eV": null}]}, "structure": {"cell": {"a": 7.118, "c": 25.142}, "sites": [["Ca", "9b", 0.1505, 0.8495, 0], ["Ca", "9b", 0.1663, 0.8337, 0.7769], ["Ca", "9b", 0.1828, 0.8172, 0.5547], ["Si", "3a", 0, 0, 0.2239], ["Si", "3a", 0, 0, 0.4379], ["Si", "3a", 0, 0, 0.6587], ["O", "3a", 0, 0, 0.059], ["O", "3a", 0, 0, 0.1595], ["O", "3a", 0, 0, 0.3721], ["O", "3a", 0, 0, 0.5928], ["O", "3a", 0, 0, 0.8294], ["O", "3a", 0, 0, 0.945], ["O", "9b", 0.1239, 0.8761, 0.6815], ["O", "9b", 0.125, 0.875, 0.4599], ["O", "9b", 0.208, 0.792, 0.9109]], "relaxed_in": "r²SCAN", "starting_structure": "a calculated one from the Materials Project"}, "ground_state": {"method": "r²SCAN", "program": "our DFT code", "energy_above_hull_meV_per_atom": 52, "magnetic_order": "none"}, "notes_on_the_results": {"notes": ["The perfect crystal gains by a distortion that a defect or a carrier set off in another calculation, so it is probably unstable at 0 K, and these numbers are for the undistorted form.", "Charges from +1 to −1 were calculated, in a supercell of 108 atoms whose images lie 11.7 Å apart. There, at one mean-value k-point, away from Γ, VASP relaxed eleven defect structures with PBEsol, and then, with r²SCAN, the best at each charge that the defect held. A relaxation stops, often at its first step in the second functional, once it is predicted to gain under 4 meV more in the first or 8 meV in the second, and that gain is counted. One that runs out of steps may have up to 50 meV left. The size correction (after Kumagai and Oba) uses a static permittivity of 8.9 to 10.8 by axis. Of three sites it is on the one that is lowest at a charge of +1, by 0.03 and 0.13 eV in PBEsol. Its other charges were started only there, and on another site its levels may differ.", "VASP then ran HSE06 on two of the defect's structures and on the perfect cell, with the atoms held. Those are the states that were stable in r²SCAN or might become so, and the hybrid hasn't tested any other charge. The valence-band top is the perfect cell's highest level, moved by r²SCAN's step from its k-point to the true top, and the gap of 4.8 eV is HSE06's by our DFT code.", "The study in r²SCAN has these doubts. At a charge of 0 the electron settles on La, whose empty 4f levels r²SCAN puts too low, so that charge's energy and levels aren't settled. The hybrid ran only on its structures, so a level beside a charge of 0 isn't settled here either.", "As the Fermi level rises through the gap, the defect's charge seems to go from +1 to 0. (+1/0) isn't settled: at a charge of 0, the study in r²SCAN, with self-interaction taken out, traps its electron, and the hybrid binds it less than that study does, and by under 0.6 eV if at all, on a structure from that study. It isn't known whether the defect can turn negative.", "Counting from the valence-band top, the study from r²SCAN's energies, in the same gap, has (+1/0) at 4.06 eV. That study's energy at a charge of 0 isn't plain r²SCAN's, whose self-interaction tends to spread a carrier. The trapped electron's energy is taken from its orbital, as calculated in the same structure without that carrier. Not all of that study's levels are settled.", "At a charge of +1, it has 6 O at 2.40 to 2.50 Å, where Ca had 6 O at 2.39 to 2.46 Å.", "With self-interaction taken out, the study in r²SCAN traps an electron 0.76 eV from the conduction-band bottom, at a charge of 0. Methods can differ by half an eV or more on such a carrier, even on one structure.", "These further numbers aren't settled. A state at a charge of 0 isn't counted, since a carrier is bound less than in r²SCAN with its self-interaction taken out. If it is counted, then by HSE06's own states, at +1 and 0, (+1/0) lies 0.14 eV below the conduction-band bottom.", "No starting structure put a second electron into the first one's distortion, so a state with two may lie lower than any here, which would deepen its level or add one.", "HSE06 often makes so wide a gap too narrow, by a few tenths of an eV or, in the widest, by over 2 eV, so levels may lie further from one edge or both than is given, and one just inside the true gap may be missed.", "The remaining notes are on the crystal's structure and ground state.", "Another structure of this formula, one from the Materials Project in space group P-1, lies 36 meV per atom below the crystal."]}, "run_times": {"this_property": ["Our DFT code, r²SCAN single point (27 atoms, 25 k-points): 12 s on 4 vCPUs (AMD EPYC).", "Our DFT code, HSE06 single point (27 atoms, 16 k-points): 40 s on 16 vCPUs (AMD EPYC).", "Our DFT code, r²SCAN single point with band energies (27 atoms, 4×4×4 k-mesh, bands at 4 k-points): 22 s on 4 vCPUs (AMD EPYC).", "Our DFT code, r²SCAN DFPT Γ-point phonons, permittivity and Born charges with their ground state (27 atoms, 25 k-points, further k-points of its own for the field's response): 68 s on 16 vCPUs (AMD EPYC).", "pydefect, finite-size charge corrections, 18 runs: 2 to 6 s each on 4 vCPUs, summing to 55 s.", "Its runs, timed or not, include those on the perfect crystal, and the semilocal search for the defect's structures."]}}